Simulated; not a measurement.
{"formula": "Ca2IrGa2", "space_group": "C2/m", "property": "Mössbauer parameters", "of": {"nucleus": "193Ir"}, "method": {"name": "r²SCAN", "program": "dft", "known_error": "These runs use's own PAW data, which differ from the ground state's."}, "notes": ["Spin–orbit coupling is left out, which can move the gradients at and beside Ir. In our tests it moved some heavy elements' by next to nothing, and Bi's in Bi₂Se₃ by over half."], "values": {"sites": {"Ir": {"isomer_shift_mm_per_s": 0.58, "quadrupole_splitting_mm_per_s": 1.68, "Vzz_1e21_V_per_m2": 10.5, "asymmetry": 0.49, "Vzz_axis": "at 80° to its shortest bond (to Ga)"}}}, "structure": {"cell": {"a": 10.636, "b": 4.436, "c": 10.676, "beta": 118.07}, "sites": [["Ca", "4i", -0.0003, 0, 0.166], ["Ca", "4i", 0.1953, 0, 0.6181], ["Ir", "4i", 0.2811, 0, 0.1421], ["Ga", "4i", 0.341, 0, 0.9396], ["Ga", "4i", 0.5037, 0, 0.6227]], "relaxed_in": "r²SCAN", "starting_structure": "a calculated one from the Alexandria database"}, "ground_state": {"method": "r²SCAN", "program": "dft", "energy_above_hull_meV_per_atom": 41, "magnetic_order": "none"}, "notes_on_the_results": {"notes": ["The parameters are for atoms at rest. Velocities are for the γ ray of 73 keV. The splitting has the sign of eQVzz, for the ground level's tabulated quadrupole moment Q of +751 mb (Stone, IAEA, INDC(NDS)-0833, 2021).", "By Löwdin's projections in the DFT code, Ir's d orbitals hold 8.17 electrons, and dxy + dx²−y² − (dxz + dyz)/2 − dz² is +0.03, with z along the axis of Vzz. These counts move charge from anions to cations, so they compare only between sites with like neighbours, and to about 0.03 electron. A positive imbalance makes Vzz more positive, but uneven p orbitals, which aren't counted, often outweigh it.", "The isomer shift is against Ir metal, from the density at the nucleus by a straight line that is fitted to the measured shifts of 7 sites. So few sites make the known error itself unsure, and five of them are complex ions, which we calculated in salts of our own choice."]}, "run_times": {"this_property": ["r²SCAN single point with electric field gradients (10 atoms, 2,304 k-points): 43 s on 16 vCPUs (Intel Xeon).", "r²SCAN single point with electric field gradients on a coarser k-mesh as a check (10 atoms, 960 k-points): 2.1 min on 4 vCPUs (Intel Xeon).", "r²SCAN single point (10 atoms, 450 k-points): 19 s on 16 vCPUs (AMD EPYC).", "Together these used 25 vCPU-minutes."]}}